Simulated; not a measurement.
{"formula": "HfCu5Au6", "space_group": "Immm", "property": "relaxed structure and formation energy", "method": {"name": "r²SCAN", "program": "our DFT code", "known_error": "On alloys and other crystals with few anions or none in our tests, it missed measured formation enthalpies by 0.05 eV per atom and volumes by 1.5% on average. Its competing phases and elements may have used any of our builds. Put on one zero, their energies agreed within 0.13 meV per atom in nine of ten, but about one magnetic run in fifty ended in another state."}, "notes": ["The values with spin–orbit coupling rest on a further run, with no atom moved. All the others leave it out. In our tests on six compounds, our DFT code and VASP differed by 0.01 eV per atom on average in the coupling's effect on the formation energy.", "The hull is built from a list of measured and predicted phases of these elements, in the same method. Most of those were relaxed by a learned potential and then loosely by DFT, which in a few left the potential's cell as it was.", "In our tests the cohesive energies of 22 transition metals missed by 0.4 eV per atom on average, and a compound carries its elements' errors in proportion.", "The states at the Fermi level are averaged over about 0.1 eV.", "A label such as Cu1 counts that element's sites, in the structure's order.", "The formation energy is relative to hcp Hf, fcc Cu and fcc Au.", "Our list of phases has no other structure of this formula, so none was compared."], "values": {"formation_energy_eV_per_atom": -0.151, "energy_above_hull_meV_per_atom": 55, "cohesive_energy_eV_per_atom": 4.02, "band_gap_eV": 0.0, "states_at_fermi_level_per_eV_per_atom": 0.29, "unenhanced_sommerfeld_coefficient_mJ_per_K2_per_mol_of_atoms": 0.69, "density_g_per_cm3": 15.15, "volume_Å3_per_atom": 15.33, "magnetic_order": "none", "formation_energy_with_spin_orbit_eV_per_atom": -0.167, "band_gap_with_spin_orbit_eV": 0.0, "states_at_fermi_level_with_spin_orbit_per_eV_per_atom": 0.3, "dimensions_of_bonding": 3, "is_polar": false, "nearest_neighbours_Å": {"Cu–Au": 2.65, "Hf–Au": 2.79}, "neighbours": {"Hf": "8 Au (4 at 2.79 and 4 at 2.82 Å) and 6 Cu (4 at 2.94 and 2 at 3.31 Å)", "Cu1": "8 Au (4 at 2.65 and 4 at 2.72 Å), 4 Cu at 3.08 Å and 2 Hf at 3.31 Å", "Cu2": "8 Au (2 at 2.65, 2 at 2.66 and 4 at 2.69 Å) and 4 Cu (2 at 3.08 and 2 at 3.11 Å)", "Cu3": "8 Au (2 at 2.68, 2 at 2.73 and 4 at 2.77 Å), 2 Hf at 2.94 Å and 2 Cu at 3.11 Å", "Au1": "6 Cu (2 at 2.65, 2 at 2.66 and 2 at 2.68 Å), 2 Hf at 2.82 Å and 5 Au (1 at 3.03 and 4 at 3.09 Å)", "Au2": "7 Cu at 2.65 to 2.77 Å, 1 Hf at 2.79 Å and 5 Au (2 at 2.95, 2 at 3.09 and 1 at 3.18 Å)"}, "lowest_mixture_of_other_formulas": [{"formula": "Cu3Au", "space_group": "Pm-3m", "share_of_atoms": 0.5, "formation_energy_eV_per_atom": -0.041, "structure_is_from": "the Materials Project"}, {"formula": "HfAu4", "space_group": "Pnma", "share_of_atoms": 0.417, "formation_energy_eV_per_atom": -0.433, "structure_is_by_analogy": true}, {"formula": "CuAu", "space_group": "P4/mmm", "share_of_atoms": 0.083, "formation_energy_eV_per_atom": -0.055, "structure_is_from": "the Materials Project"}], "energy_above_that_mixture_meV_per_atom": 55}, "structure": {"cell": {"a": 4.34, "b": 6.617, "c": 12.81}, "sites": [["Hf", "2a", 0, 0, 0], ["Cu", "2d", 0.5, 0, 0.5], ["Cu", "4i", 0, 0, 0.3292], ["Cu", "4j", 0.5, 0, 0.1553], ["Au", "4h", 0, 0.2287, 0.5], ["Au", "8l", 0, 0.2593, 0.172]], "relaxed_in": "r²SCAN", "before_relaxation": {"source": "a calculated one from the Alexandria database", "space_group": "Immm", "cell": {"a": 4.367, "b": 6.735, "c": 12.933}, "sites": [["Hf", "2a", 0, 0, 0], ["Cu", "2d", 0.5, 0, 0.5], ["Cu", "4i", 0, 0, 0.3293], ["Cu", "4j", 0.5, 0, 0.156], ["Au", "4h", 0, 0.2303, 0.5], ["Au", "8l", 0, 0.2578, 0.1712]]}}, "notes_on_the_results": {"notes": ["DFT reaches this structure both by itself and after a learned potential has taken the relaxation's first steps. No distortion of lower symmetry was looked for, except any that an order of spins or orbitals brings, so the crystal may be unstable against one.", "No lower state came from starting with parallel spins."]}, "run_times": {"relaxation_and_ground_state": ["The learned potential PET-MAD, first guess at the structure, which DFT may not use (12 atoms): 15 s on 4 vCPUs (Intel Xeon).", "Our DFT code, r²SCAN single point, 6 runs (12 atoms): from 13 s (48 k-points, spin-polarised) to 49 s (480 k-points) on 4 vCPUs (Intel Xeon), summing to 2.8 min.", "Our DFT code, r²SCAN relaxation, 3 runs (12 atoms): from 25 s (192 k-points, 9 steps) to 51 s (243 k-points, 12 steps) on 16 vCPUs (Intel Xeon), summing to 1.8 min.", "Our DFT code, r²SCAN relaxation (12 atoms, 96 k-points, 7 steps): 25 s on 4 vCPUs (Intel Xeon).", "Our DFT code, r²SCAN single point with band energies (12 atoms, 243 k-points, bands at 193 k-points): 22 s on 16 vCPUs (Intel Xeon).", "Our DFT code, r²SCAN single point with density of states (12 atoms, 135 k-points, 1,080-point k-mesh for the density of states): 10 s on 16 vCPUs (AMD EPYC).", "Our DFT code, r²SCAN+SOC single point with density of states (12 atoms, 135 k-points, 1,080-point k-mesh for the density of states): 56 s on 16 vCPUs (Intel Xeon).", "Together these used 66 vCPU-minutes."]}}